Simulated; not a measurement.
{"formula": "La3Zr", "space_group": "I4/mmm", "property": "Bader charges", "method": {"name": "r²SCAN, with Bader's analysis of the density", "program": "our DFT code", "known_error": "In our tests on over 100 crystals, our DFT code's and VASP's mean charges of an element differed by 0.01 e in the median, and by about 0.3 e at most, in perchlorates, where our DFT code's match a calculation with all the electrons."}, "notes": ["A Bader charge is not an oxidation state: in a salt it's usually smaller, and in an alloy it also counts how the atoms share the space.", "Our own script averages the atoms' charges, and gives any maximum of the density on a bond between two like atoms of a non-metal or metalloid to those atoms.", "Electrons between the atoms, as in an electride, count as an atom's unless the density has a maximum there."], "values": {"mean_charges_e": {"La": 0.27, "Zr": -0.81}, "mean_basin_volumes_Å3": {"La": 30.8, "Zr": 36.3}}, "structure": {"cell": {"a": 5.023, "c": 10.213}, "sites": [["La", "2a", 0, 0, 0], ["La", "4d", 0, 0.5, 0.25], ["Zr", "2b", 0, 0, 0.5]], "relaxed_in": "r²SCAN", "starting_structure": "a calculated one from the Alexandria database"}, "ground_state": {"method": "r²SCAN", "program": "our DFT code", "energy_above_hull_meV_per_atom": 162, "magnetic_order": "none"}, "run_times": {"this_property": ["Our DFT code, r²SCAN single point with Bader charges (4 atoms, 2,025 k-points): 16 s on 4 vCPUs (Intel Xeon)."]}}